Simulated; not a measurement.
{"formula": "CaSn2Te3", "space_group": "Immm", "property": "phonon spectrum", "method": {"name": "harmonic phonons by finite displacements in r²SCAN+rVV10", "program": "The DFT code for the forces and phonopy 4.13 for the interpolation, with our own scripts for the force constants and sums", "known_error": "In our tests of r²SCAN on insulators without moments, the highest optical frequency at Γ, without any longitudinal shift, was typically 1.3% from the measured one (91 crystals) and the entropy at 298 K 1.2% (62), with nine in ten within about 6 and 4%, but one soft polar mode was 30% too low."}, "notes": ["The force constants are from frozen waves at 12 distinct wavevectors, on a superlattice that is at least 12 Å across.", "The LO–TO splitting is from Born charges and ε∞ found by perturbation theory with r²SCAN.", "The optical frequencies at Γ are without the shift of the longitudinal modes.", "The sums over the modes are given whether or not the crystal survives to each temperature, and leave out anharmonicity and thermal expansion.", "An instability between the calculated wavevectors could be missed, as could a weak one to a uniform strain.", "The Debye temperature is that of a Debye spectrum with the same mean frequency, and can lie far from the usual one, which rests on the sound waves.", "The dispersion's lines are in the reciprocal axes of the conventional cell, and run from Γ up to the wave that doubles the primitive cell. A point with * is interpolated, which is least sure for the lowest branches, and can make a real mode imaginary. At ζ = 0 the longitudinal modes have their shift for that direction.", "Wavevectors q are in the reciprocal axes of the conventional cell.", "The values leave out spin–orbit coupling.", "The remaining notes are on the crystal's structure and ground state.", "Without spin–orbit coupling, a narrow gap in r²SCAN+rVV10 of a compound of Sb, Te, Hg or Tl can be too wide as well as too narrow.", "With spin–orbit coupling a gap in r²SCAN+rVV10 is usually too narrow, so it needn't be nearer the real one than the gap without."], "values": {"has_imaginary_modes": false, "highest_frequency_cm-1": 189, "optical_frequencies_at_gamma_cm-1": [25, 42, 50, 61, 61, 64, 79, 87, 92, 92, 96, 111, 155, 172, 175], "highest_longitudinal_frequency_at_gamma_cm-1": 189, "frequencies_at_zone_boundary_cm-1": {"q = (0, 0, 1)": [32, 35, 36, 39, 44, 50, 53, 56, 69, 76, 82, 88, 90, 103, 136, 155, 175, 182], "q = (1/2, 0, 1/2)": [34, 39, 42, 52, 53, 55, 56, 59, 68, 81, 84, 91, 97, 98, 111, 158, 175, 175], "q = (0, 1/2, 1/2)": [40, 47, 53, 60, 69, 75, 76, 84, 92, 97, 98, 102, 109, 115, 127, 156, 176, 182], "q = (1/2, 1/2, 0)": [50, 58, 62, 71, 73, 78, 79, 83, 95, 97, 100, 101, 105, 110, 115, 159, 171, 178]}, "dispersion_cm-1": {"(ζ, 0, 0)": {"ζ = 0": [0, 0, 0, 25, 50, 61, 61, 64, 79, 81, 92, 92, 95, 111, 113, 172, 175, 175], "ζ = 1/4*": [28, 38, 40, 45, 58, 59, 60, 61, 66, 73, 86, 88, 97, 98, 120, 163, 175, 176], "ζ = 1/2": [35, 41, 42, 53, 54, 56, 56, 63, 68, 79, 81, 85, 96, 100, 115, 159, 174, 175], "ζ = 3/4*": [32, 38, 39, 41, 46, 53, 54, 65, 71, 77, 87, 88, 96, 104, 108, 166, 166, 175], "ζ = 1": [32, 35, 36, 39, 44, 50, 53, 56, 69, 76, 82, 88, 90, 103, 136, 155, 175, 182]}, "(0, ζ, 0)": {"ζ = 0": [0, 0, 0, 42, 50, 60, 61, 64, 79, 87, 92, 92, 95, 111, 117, 155, 172, 181], "ζ = 1/4*": [20, 21, 48, 58, 59, 62, 79, 83, 87, 89, 92, 92, 98, 112, 124, 156, 175, 179], "ζ = 1/2": [34, 35, 56, 62, 64, 74, 88, 91, 93, 94, 99, 100, 105, 109, 127, 156, 177, 179], "ζ = 3/4*": [37, 42, 56, 57, 57, 59, 74, 80, 80, 86, 89, 90, 90, 107, 125, 155, 178, 180], "ζ = 1": [32, 35, 36, 39, 44, 50, 53, 56, 69, 76, 82, 88, 90, 103, 136, 155, 175, 182]}, "(0, 0, ζ)": {"ζ = 0": [0, 0, 0, 25, 42, 50, 61, 61, 64, 87, 92, 92, 95, 111, 127, 155, 175, 189], "ζ = 1/4*": [10, 18, 23, 27, 46, 49, 59, 61, 65, 79, 81, 95, 105, 109, 128, 155, 175, 188], "ζ = 1/2": [19, 29, 30, 44, 47, 50, 55, 64, 67, 68, 72, 96, 101, 110, 130, 155, 175, 186], "ζ = 3/4*": [27, 34, 34, 43, 50, 50, 52, 62, 64, 69, 80, 91, 95, 107, 134, 155, 176, 183], "ζ = 1": [32, 35, 36, 39, 44, 50, 53, 56, 69, 76, 82, 88, 90, 103, 136, 155, 175, 182]}}, "density_of_states": {"bin_width_cm-1": 10, "percent_of_modes": [0, 0, 1, 3, 8, 10, 13, 10, 10, 13, 8, 5, 2, 0, 0, 2, 4, 10, 1]}, "mean_frequency_cm-1": 92, "mean_frequency_by_element_cm-1": {"Ca": 155, "Sn": 71, "Te": 85}, "debye_temperature_of_the_mean_frequency_K": 176, "widest_gap_cm-1": 19, "branch_groups": [{"branches": 15, "range_cm-1": [0, 136], "kinetic_energy_percent": {"Te": 58, "Sn": 39}}, {"branches": 3, "range_cm-1": [155, 189], "kinetic_energy_percent": {"Ca": 84, "Te": 12}}], "zero_point_energy_meV_per_atom": 17.1, "vibrational_free_energy_meV_per_atom": {"50 K": 15, "100 K": 7, "200 K": -25, "298 K": -69, "600 K": -249, "1000 K": -548}, "vibrational_entropy_J_per_K_mol_atoms": {"50 K": 9.7, "100 K": 22.4, "200 K": 38.2, "298 K": 47.9, "600 K": 65.2, "1000 K": 77.9}, "isochoric_heat_capacity_J_per_K_mol_atoms": {"50 K": 14.8, "100 K": 21.3, "200 K": 23.9, "298 K": 24.5, "600 K": 24.8, "1000 K": 24.9}, "isochoric_specific_heat_at_298_K_J_per_g_K": 0.222, "mean_on_site_force_constant_N_per_m": {"Ca": 60, "Sn": 41, "Te": 59}, "rms_displacement_along_one_axis_at_298_K_Å": {"Ca": 0.114, "Sn": 0.137, "Te": 0.107}, "rms_displacement_along_one_axis_at_0_K_Å": {"Ca": 0.056, "Sn": 0.048, "Te": 0.042}, "rms_displacement_by_axis_at_298_K_Å": {"Ca": {"a": 0.113, "b": 0.114, "c": 0.115}, "Sn": {"a": 0.136, "b": 0.14, "c": 0.135}, "Te": {"a": 0.107, "b": 0.109, "c": 0.105}}}, "structure": {"cell": {"a": 4.492, "b": 6.334, "c": 13.536}, "sites": [["Ca", "2a", 0, 0, 0], ["Sn", "4i", 0, 0, 0.3339], ["Te", "2d", 0.5, 0, 0.5], ["Te", "4j", 0.5, 0, 0.1668]], "relaxed_in": "r²SCAN+rVV10", "starting_structure": "a calculated one from the Alexandria database"}, "ground_state": {"method": "r²SCAN+rVV10", "program": "dft", "energy_above_hull_meV_per_atom": 28, "magnetic_order": "none"}, "notes_on_the_results": {"notes": ["The zone's boundary is listed only where a wave doubles the cell. The softest mode there has 88% of its kinetic energy on Te and 12% on Sn, and moves the atoms mostly along b. Te moves furthest."]}, "run_times": {"this_property": ["r²SCAN+rVV10 single point (6 atoms, 384 k-points): 21 s on 4 vCPUs (AMD EPYC).", "r²SCAN+rVV10 single point, 64 runs: from 12 s (6 atoms, 384 k-points) to 3.5 min (24 atoms, 96 k-points) on 16 vCPUs, summing to 83 min.", "r²SCAN DFPT permittivity and Born charges with their ground state (6 atoms, 192 k-points, 768-point k-mesh for the density and further k-points of its own for the field's response): 62 s on 16 vCPUs (AMD EPYC).", "phonopy, phonon spectrum and thermal properties from given force constants (6 atoms): 2 s on 4 vCPUs (Intel Xeon).", "phonopy, phonon density of states from given force constants (6 atoms): 1 s on 4 vCPUs (Intel Xeon).", "phonopy, phonon dispersion from given force constants (6 atoms): 1 s on 4 vCPUs (Intel Xeon).", "Together these used 22 vCPU-hours."]}}